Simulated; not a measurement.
{"formula": "YNi4Ga6", "space_group": "P-6m2", "property": "optical response and colour of a metal", "method": {"name": "r²SCAN", "program": "dft", "known_error": "In our tests on 21 metals, its reflectance near 633 nm missed the measured one by 4 percentage points in the median, but by 19 to 28 in copper, TiN and AuAl₂, and in an earlier test by 38 in VN."}, "notes": ["The spectrum is that of independent particles, without local fields or spin–orbit coupling. The free electrons' damping isn't calculated, but taken as 0.1 eV. The transitions between bands are smeared by 0.1 eV, and their lifetimes, which would smooth peaks and dips, are left out.", "A reflectance is a flat surface's at normal incidence, and the colour is that of its mirror reflection in daylight. They and ε are means over polarisations. The film is free-standing and has that mean ε, and the sunlight is AM1.5G. The sphere is far smaller than the wavelength, and a value for a range is a mean over photon energy.", "The lowest plasmon is taken as the first energy at which ε₁ rises through zero with an ε₂ under 2, or under 5 if that zero is sharp. The strongest peak of energy loss can lie far higher. Over 8 eV ε₁ often grazes zero, so the plasmon can be many eV wide, and another zero could have counted. Its energy hasn't been tested against measurement."], "structure": {"cell": {"a": 6.867, "c": 3.897}, "sites": [["Y", "1a", 0, 0, 0], ["Ni", "1c", "1/3", "2/3", 0], ["Ni", "3k", 0.7904, 0.2096, 0.5], ["Ga", "3j", 0.5344, 0.4656, 0], ["Ga", "3k", 0.1975, 0.8025, 0.5]], "relaxed_in": "r²SCAN", "starting_structure": "a calculated one from the Alexandria database"}, "values": {"unscreened_plasma_energy_of_free_electrons_eV": 4.83, "least_unscreened_plasma_energy_over_polarisations_eV": 4.01, "polarisation_of_plasmon_and_onset": "along c", "lowest_plasmon_eV": 14.94, "interband_onset_eV": null, "reflectance_percent": {"450 nm": 48, "550 nm": 57, "633 nm": 62, "650 nm": 62}, "permittivity_at_633_nm": {"ε1": -6.7, "ε2": 20}, "interband_ε2": {"0.5 eV": 72, "0.75 eV": 53, "1 eV": 43, "1.25 eV": 27, "1.5 eV": 27, "2 eV": 20, "3 eV": 13, "5 eV": 9.7}, "plasmonic_quality_−ε1/ε2_at_633_nm": 0.33, "colour_CIELAB": {"L*": 80, "a*": 1, "b*": 9, "C*": 9}, "sunlight_absorbed_by_an_opaque_piece_percent": 36, "daylight_through_a_10_nm_film_percent": 26, "width_of_hyperbolic_range_eV": 0.0, "absorption_of_a_small_sphere_in_water_um2_per_um3": {"400 to 700 nm": 17, "700 to 1350 nm": 4.3}, "mean_interband_ε2_from_800_to_2500_nm": 43}, "ground_state": {"method": "r²SCAN", "program": "dft", "energy_above_hull_meV_per_atom": 59, "magnetic_order": "none"}, "notes_on_the_results": {"notes": ["The free electrons' plasma energy is 4.83 eV (4.0 across c and 6.1 along c). The plasmon is given for light polarised along c, where the crystal conducts best. That polarisation's ε₁ first rises through zero at 2.64 eV, but with an ε₂ of 11 that is too damped to count as a plasmon. The lowest zero that is sharp, or has little loss, is the plasmon at 14.94 eV.", "For light polarised along c, the ε₂ of the transitions between bands is already over 1 at 0.3 eV, the lowest energy that is looked at, so no onset is given. A clear window, in which it stays under 1 just above the plasmon, is looked for only where the plasmon lies under 5 eV.", "The absorption of a small sphere of it in water has no strong, clear peak between 0.5 and 5 eV, but rises to 55 μm² per μm³ by 5 eV. The sphere's plasmon needs ε₁ near −3.5 and a small ε₂.", "From 2.65 eV to 3.23 eV, ε₁ is negative for one polarisation and positive for another, and that is the widest of several such stretches. But to count as hyperbolic it has to be larger in size than ε₂ in both, and no such range is 0.05 eV wide. Within that stretch it comes nearest at 3.04 eV, where ε is −1.2 + 14i across c and 1.3 + 11i along c."]}, "run_times": {"this_property": ["r²SCAN single point with independent-particle optics (11 atoms, 539 k-points, 158 bands, k·p interpolation between the k-points): 1.9 min on 4 vCPUs (AMD EPYC)."]}}